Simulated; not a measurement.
{"formula": "AgZn2AlTe4", "space_group": "I-42m", "property": "point defect", "of": {"defect": "Zn on Ag's site"}, "method": {"name": "HSE06 supercell at one k-point, with the atoms held where r²SCAN+rVV10 left them after a search in PBEsol, and corrected for its size", "program": "VASP 6.6.1, with our DFT code for the band gap and the permittivities, and pydefect 0.10.1 for the correction", "known_error": "This sort of defect wasn't checked systematically, but donors' levels deeper than 0.1 eV were 0.3 eV from measured ones on average, and anion vacancies' 0.5 eV."}, "notes": ["Charges from +1 to −1 were calculated, in a supercell of 48 atoms whose images lie 11.5 Å apart. There, at one mean-value k-point, away from Γ, VASP relaxed ten defect structures with PBEsol, and then, with r²SCAN+rVV10, the best at each charge that the defect held. A relaxation stops, often at its first step in the second functional, once it is predicted to gain under 4 meV more in the first or 8 meV in the second, and that gain is counted. One that runs out of steps may have up to 50 meV left. The size correction (after Kumagai and Oba) uses a static permittivity of 10.0 to 10.1 by axis.", "A shallow level's depth isn't the hybrid's own, since the model takes its mass and permittivity from the study in r²SCAN.", "The remaining notes are on the crystal's structure and ground state.", "r²SCAN+rVV10 puts Cu's and Ag's filled d levels too high, so such a compound's gap is typically 0.6 to 1.1 eV too narrow, and can close.", "With spin–orbit coupling a gap in r²SCAN+rVV10 is usually too narrow, so it needn't be nearer the real one than the gap without."], "caution": "Some of these results are doubtful; see the notes after them.", "structure": {"cell": {"a": 6.202, "c": 12.129}, "sites": [["Ag", "2a", 0, 0, 0], ["Zn", "4d", 0, 0.5, 0.25], ["Al", "2b", 0, 0, 0.5], ["Te", "8i", 0.2406, 0.2406, 0.3719]], "relaxed_in": "r²SCAN+rVV10", "starting_structure": "a calculated one, made by putting other elements into a structure from the Materials Project or the Crystallography Open Database and relaxing it with the learned potential PET-OMat"}, "values": {"host_band_gap_eV": 2.08, "stable_charges": [1, 0], "transition_levels": [{"charges": "+1/0", "above_valence_band_eV": 2.06, "below_conduction_band_eV": 0.02, "kind": "shallow donor"}]}, "ground_state": {"method": "r²SCAN+rVV10", "program": "our DFT code", "energy_above_hull_meV_per_atom": 5, "magnetic_order": "none"}, "notes_on_the_results": {"notes": ["VASP then ran HSE06 on two of the defect's structures and on the perfect cell, with the atoms held. Those are the states that were stable in r²SCAN or might become so, and the hybrid hasn't tested any other charge. The valence-band top is the perfect cell's highest level, moved by r²SCAN's step from its k-point to the true top, and the gap of 2.1 eV is HSE06's by our DFT code. These values leave out spin–orbit coupling, which narrows the ground state's gap by 0.22 eV.", "As the Fermi level rises through the gap, the defect's charge goes from +1 to 0. (+1/0) is shallow: no deeper state of its electron was found, and a hydrogen-like model with a calculated band mass of 0.15 free-electron masses binds it by roughly 0.019 eV. No negative state was found to be stable in the gap (though the crossing (+1/−1) lies only 0.05 eV inside the conduction band).", "Counting from the valence-band top, the study from r²SCAN+rVV10's energies, in the same gap, has (+1/−1) at 2.01 eV.", "At a charge of +1, it has 4 Te at 2.66 Å, where Ag had 4 Te at 2.76 Å.", "Places off the site weren't searched at a charge of +1, and so small an ion may lie lower at one. Only the nearest neighbours are listed, so longer bonds may be left out."]}, "run_times": {"this_property": ["Our DFT code, r²SCAN single point, 2 runs (8 atoms): 8 s (36 k-points) and 14 s (200 k-points) on 4 vCPUs (Intel Xeon 6975P-C).", "Our DFT code, r²SCAN single point with band energies, 3 runs (8 atoms): from 8 s (36 k-points, bands at 13 k-points) to 22 s (36 k-points, bands at 49 k-points) on 4 vCPUs, summing to 38 s.", "Our DFT code, HSE06 single point with band energies (8 atoms, 75 k-points, bands at 2 k-points): 61 s on 16 vCPUs (Intel Xeon).", "Our DFT code, r²SCAN DFPT Γ-point phonons, permittivity and Born charges with their ground state (8 atoms, 75 k-points, 7×7×7 k-mesh for the density and further k-points of its own for the field's response): 3.4 min on 4 vCPUs (Intel Xeon 6975P-C).", "pydefect, finite-size charge corrections, 11 runs: 2 to 4 s each on 4 vCPUs, summing to 27 s.", "Its runs, timed or not, include those on the perfect crystal, and the semilocal search for the defect's structures."]}}